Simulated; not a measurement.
{"formula": "RbLiPuS3", "space_group": "Cmcm", "property": "relaxed structure and formation energy", "method": {"name": "r²SCAN+rVV10", "program": "dft", "known_error": "On compounds of Pa to Cm in our tests, with or without rVV10, it missed over 50 measured formation enthalpies by 0.07 to 0.08 eV per atom and 147 volumes by 2.2% on average."}, "notes": ["A learned potential took the relaxation's first steps, and DFT finished it. No distortion of lower symmetry was looked for, except any that an order of spins or orbitals brings, so the crystal may be unstable against one.", "The values with spin–orbit coupling rest on a further run, with no atom moved and the spins started along c. All the others leave it out. With Pa to Cm we haven't tested the coupling's effect on the formation energy against measurement, and it can differ much between functionals and between programs.", "The hull is built from a list of measured and predicted phases of these elements, in the same method. Most of those were relaxed by a learned potential and then loosely by DFT, which in a few left the potential's cell as it was.", "In our tests the cohesive energies of Th to Cm missed by up to 1 eV per atom.", "The density takes Pu's mass number as 244.", "A label such as S1 counts that element's sites, in the structure's order.", "Our list of phases has no other structure of this formula, so none was compared.", "A partly filled 5f shell has several states in r²SCAN, and a calculation can end in one that is up to 0.1 eV per atom above the lowest, with another gap and another ranking of the magnetic orders.", "The moments on plutonium are the spins alone, without the orbital moment, which opposes the spin and is usually as large or larger. The real moments on plutonium, and their order, may be quite different, or they may vanish. With five 5f electrons plutonium's real moment is about 1 μB at most, and with six it is zero, so a larger spin here doesn't mean a larger real moment.", "Plutonium has no stable isotope, so this crystal is radioactive.", "With spin–orbit coupling a gap in r²SCAN+rVV10 is usually too narrow, so it needn't be nearer the real one than the gap without.", "r²SCAN+rVV10 can choose the wrong magnetic order, or give one to a crystal that really has none."], "caution": "Some of these results are doubtful; see the notes after them.", "values": {"formation_energy_eV_per_atom": -1.722, "energy_above_hull_meV_per_atom": 0, "cohesive_energy_eV_per_atom": 4.29, "band_gap_eV": 0.52, "gap_is_direct": false, "least_direct_gap_eV": 0.65, "density_g_per_cm3": 4.81, "volume_Å3_per_atom": 24.91, "magnetic_order": "ferromagnetic", "kind_of_order_is_decided_in_this_method": false, "net_moment_μB_per_formula_unit": 4.0, "formation_energy_with_spin_orbit_eV_per_atom": -1.735, "band_gap_with_spin_orbit_eV": 0.41, "dimensions_of_bonding": 3, "is_polar": false, "nearest_neighbours_Å": {"Li–S": 2.38, "Pu–S": 2.7, "Rb–S": 3.34}, "neighbours": {"Rb": "8 S (2 at 3.34, 4 at 3.52 and 2 at 3.55 Å)", "Li": "4 S (2 at 2.38 and 2 at 2.41 Å) [LiS₄ tetrahedron, angles 104 to 123°]", "Pu": "6 S (4 at 2.70 and 2 at 2.71 Å) [PuS₆ octahedron, angles 81 to 99°]", "S1": "2 Li at 2.41 Å (116° apart), 2 Pu at 2.71 Å and 2 Rb at 3.34 Å", "S2": "1 Li at 2.38 Å, 2 Pu at 2.70 Å and 3 Rb (2 at 3.52 and 1 at 3.55 Å)"}, "shortest_distances_of_other_pairs_Å": {"Li–Pu": 3.36, "Rb–Li": 3.7}, "lowest_mixture_of_other_formulas": [{"formula": "Rb2Li2PuS4", "space_group": "C2/m", "share_of_atoms": 0.667, "formation_energy_eV_per_atom": -1.662, "structure_is_from": "Alexandria"}, {"formula": "RbPu2S6", "space_group": "Immm", "share_of_atoms": 0.167, "formation_energy_eV_per_atom": -1.566, "structure_is_by_analogy": true}, {"formula": "Pu2S3", "space_group": "Pnma", "share_of_atoms": 0.139, "formation_energy_eV_per_atom": -2.157, "structure_is_by_analogy": true}, {"formula": "Li2S", "space_group": "Fm-3m", "share_of_atoms": 0.028, "formation_energy_eV_per_atom": -1.511, "structure_is_from": "the Materials Project"}], "energy_above_that_mixture_meV_per_atom": -12}, "structure": {"cell": {"a": 4.086, "b": 13.991, "c": 10.459}, "sites": [["Rb", "4c", 0, 0.2605, 0.25], ["Li", "4c", 0, 0.5396, 0.25], ["Pu", "4a", 0, 0, 0], ["S", "4c", 0, 0.9489, 0.25], ["S", "8f", 0, 0.3799, 0.5498]], "relaxed_in": "r²SCAN+rVV10", "before_relaxation": {"source": "a calculated one from the Open Quantum Materials Database", "space_group": "Cmcm", "cell": {"a": 4.08, "b": 14.268, "c": 10.393}, "sites": [["Rb", "4c", 0, 0.2615, 0.25], ["Li", "4c", 0, 0.5368, 0.25], ["Pu", "4a", 0, 0, 0], ["S", "4c", 0, 0.9489, 0.25], ["S", "8f", 0, 0.3828, 0.5493]]}}, "notes_on_the_results": {"notes": ["Through its 4 S, Li shares edges with 4 Pu, and corners with 2 Li (Li–S–Li 116°). Through its 6 S, Pu shares edges with 4 Li and 2 Pu, and corners with 2 Pu (Pu–S–Pu 149°). That count leaves out Rb.", "The formation energy is relative to bcc Rb, bcc Li, distorted δ-Pu (not its usual form, antiferromagnetic in r²SCAN+rVV10, unlike the real metal) and orthorhombic S₈.", "The relaxed crystal is itself among the listed phases, one from OQMD.", "The magnetic order is undecided, since the lowest states are too close to rank with confidence.", "The band gap is indirect, from Γ to the zone-boundary point k = (0.5, 0.5, 0). Both edges of the gap belong to the majority spin. The least direct gap within one spin lies at Γ. r²SCAN puts the filled 5f levels of plutonium too high and the empty ones too low, so the real gap may be much wider than r²SCAN's. Here k is in the reciprocal axes of the conventional cell.", "Spin–orbit coupling changes the gap by at most a third, and on average narrows the direct gaps by under a third of the least one, so the bands are taken not to be inverted by it.", "A run with spin–orbit coupling can settle in several states, so it was started both afresh and from the saved density of a run without the coupling. The start from the density gives the values with the coupling, since it ended 12 meV per Pu atom below the fresh start, which had a gap of 0.70 eV. These starts can't rule out a still lower state. Each run that read the density was on the DFT code, and its time includes a repeat of the run that saved it."]}, "run_times": {"relaxation_and_ground_state": ["The learned potential PET-OMat, first guess at the structure, which DFT may not use (12 atoms): 8 s on 4 vCPUs (AMD EPYC).", "r²SCAN+rVV10 single point, 2 runs (12 atoms, spin-polarised): 55 s (80 k-points, light settings) and 60 s (48 k-points) on 4 vCPUs (AMD EPYC).", "r²SCAN+rVV10 single point, 14 runs (spin-polarised): from 16 s (12 atoms, 144 k-points, light settings) to 2.1 min (48 atoms, 36 k-points, light settings) on 16 vCPUs, summing to 11 min.", "r²SCAN+rVV10 relaxation (12 atoms, 81 k-points, spin-polarised, 6 steps): 1.8 min on 16 vCPUs (Intel Xeon).", "r²SCAN+rVV10 single point with band energies, 3 runs (12 atoms, spin-polarised): from 43 s (48 k-points, bands at 18 k-points) to 57 s (144 k-points, bands at 99 k-points) on 16 vCPUs, summing to 2.5 min.", "r²SCAN+rVV10+SOC single point with band energies, 2 runs (12 atoms, 48 k-points): 85 s (bands at 18 k-points) and 5.9 min (with a search for the band edges over many further k-points) on 16 vCPUs (Intel Xeon).", "r²SCAN+rVV10+SOC single point with band energies, 2 runs (12 atoms, 48 k-points): 9.0 min (bands at 18 k-points) and 30 min (with a search for the band edges over many further k-points) on 4 vCPUs (Intel Xeon).", "Together these used 8.7 vCPU-hours."]}}